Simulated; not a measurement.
{"formula": "LaYPd4", "space_group": "F-43m", "property": "relaxed structure and formation energy", "method": {"name": "r²SCAN", "program": "dft", "known_error": "On alloys and other crystals with few anions or none in our tests, it missed measured formation enthalpies by 0.05 eV per atom and volumes by 1.5% on average. Its competing phases and elements may have used any of our builds. Put on one zero, their energies agreed within 0.13 meV per atom in nine of ten, but about one magnetic run in fifty ended in another state."}, "notes": ["A learned potential took the relaxation's first steps, and DFT finished it. No distortion of lower symmetry was looked for, except any that an order of spins or orbitals brings, so the crystal may be unstable against one.", "The hull is built from a list of measured and predicted phases of these elements, in the same method. Most of those were relaxed by a learned potential and then loosely by DFT, which in a few left the potential's cell as it was.", "In our tests the cohesive energies of 22 transition metals missed by 0.4 eV per atom on average, and a compound carries its elements' errors in proportion.", "The states at the Fermi level are averaged over about 0.1 eV.", "The formation energy is relative to double hcp La, hcp Y (ferromagnetic in r²SCAN, unlike the real metal; the moments lower that metal by about 40 meV per Y atom) and fcc Pd (ferromagnetic in r²SCAN, unlike the real metal; the moments lower that metal by about 10 meV per Pd atom)."], "values": {"formation_energy_eV_per_atom": -0.795, "energy_above_hull_meV_per_atom": 96, "cohesive_energy_eV_per_atom": 4.87, "band_gap_eV": 0.0, "states_at_fermi_level_per_eV_per_atom": 0.26, "unenhanced_sommerfeld_coefficient_mJ_per_K2_per_mol_of_atoms": 0.61, "density_g_per_cm3": 9.34, "volume_Å3_per_atom": 19.37, "magnetic_order": "none", "dimensions_of_bonding": 3, "is_polar": false, "nearest_neighbours_Å": {"Pd–Pd": 2.73, "La–Pd": 3.21, "Y–Pd": 3.21}, "neighbours": {"La": "12 Pd at 3.21 Å and 4 Y at 3.35 Å", "Y": "12 Pd at 3.21 Å and 4 La at 3.35 Å", "Pd": "6 Pd (3 at 2.73 and 3 at 2.75 Å), 3 Y at 3.21 Å and 3 La at 3.21 Å [icosahedron]"}, "lowest_mixture_of_other_formulas": [{"formula": "La3Pd5", "space_group": "Fdd2", "share_of_atoms": 0.444, "formation_energy_eV_per_atom": -0.879, "structure_is_by_analogy": true}, {"formula": "YPd3", "space_group": "Pm-3m", "share_of_atoms": 0.333, "formation_energy_eV_per_atom": -0.883, "structure_is_from": "the Materials Project"}, {"formula": "Y3Pd5", "space_group": "Cmcm", "share_of_atoms": 0.222, "formation_energy_eV_per_atom": -0.93, "structure_is_from": "Alexandria"}], "energy_above_that_mixture_meV_per_atom": 96}, "structure": {"cell": {"a": 7.746}, "sites": [["La", "4a", 0, 0, 0], ["Y", "4c", 0.25, 0.25, 0.25], ["Pd", "16e", 0.6245, 0.6245, 0.6245]], "relaxed_in": "r²SCAN", "before_relaxation": {"source": "a calculated one from the Alexandria database", "space_group": "F-43m", "cell": {"a": 7.801}, "sites": [["La", "4a", 0, 0, 0], ["Y", "4c", 0.25, 0.25, 0.25], ["Pd", "16e", 0.6246, 0.6246, 0.6246]]}}, "notes_on_the_results": {"notes": ["Another structure of this formula, one from Alexandria in space group Cmcm, lies 64 meV per atom below the crystal. That structure has a formation energy of −0.859 eV per atom and 20.3 Å³ per atom, and is listed with 12 atoms in its primitive cell. On its own mesh of k-points, that structure's gap is zero in r²SCAN.", "No lower state came from starting with parallel or opposed spins.", "Its electrons could fill whole bands, but these overlap the next by at least 0.72 eV."]}, "run_times": {"relaxation_and_ground_state": ["The learned potential PET-MAD, first guess at the structure, which DFT may not use (6 atoms): 14 s on 4 vCPUs (Intel Xeon).", "r²SCAN single point, 9 runs: from 4 s (6 atoms, 7×7×7 k-mesh, light settings) to 26 s (12 atoms, 216 k-points, spin-polarised, light settings) on 4 vCPUs (AMD EPYC), summing to 68 s.", "r²SCAN single point (12 atoms, 256 k-points, spin-polarised, light settings): 21 s on 16 vCPUs (Intel Xeon).", "r²SCAN relaxation (6 atoms, 7×7×7 k-mesh, 5 steps): 7 s on 4 vCPUs (AMD EPYC).", "r²SCAN single point with band energies (6 atoms, 7×7×7 k-mesh, bands at 72 k-points): 11 s on 4 vCPUs (AMD EPYC).", "Together these used 12 vCPU-minutes."]}}